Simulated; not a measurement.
{"formula": "Mg2RuZn6", "space_group": "C2/m", "property": "orbital make-up of the electronic states", "method": {"name": "r²SCAN, with Löwdin's projections of the states", "program": "our DFT code", "known_error": "In our tests on 61 crystals, our DFT code and VASP agreed within 0.05 eV on a centre and 1 point on a share nine times in ten, but another choice of orbitals often changes a share by 10 to 60% of itself, and typically moves a centre by 0.1 eV, or by 0.3 for an early metal's d and 0.7 for a metal's p."}, "notes": ["Our DFT code projects the states on free atoms' orbitals, made orthogonal by Löwdin's method, and our own script averages over energy, so counts and shares are approximate.", "A shell's centre is the mean energy of the middle 80% of its filled states, over all its element's atoms, and its marks are the means around their 10% and 90% points. Its count includes its share of the bonds, so a formally empty shell has one too.", "In our tests against measurement (in arXiv:1505.05245 and arXiv:2007.11150), r²SCAN put the d states of Zn and Cd 1.6 to 3.2 eV too high.", "Energies are from the Fermi level, and states are counted down to −12 eV, or −17 for Zn 3d. A shell may have gaps between its marks, so its centre is a mean and needn't be a level. Weight in a distant band can pull a mark far out, and the centre too.", "Densities of states are of both spins, and are converged to about 5%, except beside narrow peaks and in dips. Those at the Fermi level are averaged over about 0.1 eV, so beside a steep edge they take in its tail."], "caution": "Some of these results are doubtful; see the notes after them.", "structure": {"cell": {"a": 8.879, "b": 5.122, "c": 6.577, "beta": 103.69}, "sites": [["Mg", "4i", 0.3462, 0, 0.0723], ["Ru", "2a", 0, 0, 0], ["Zn", "4i", 0.1119, 0, 0.6804], ["Zn", "8j", 0.1423, 0.2489, 0.3245]], "relaxed_in": "r²SCAN", "starting_structure": "a calculated one from the Alexandria database"}, "values": {"filled_shells": {"Ru 4d": {"electrons_per_atom": 8.2, "centre_eV": -1.91, "lower_mark_eV": -4.2, "upper_mark_eV": -0.9}, "Zn 3d": {"electrons_per_atom": 10.0, "centre_eV": -7.72, "lower_mark_eV": -8.3, "upper_mark_eV": -7.2}}, "states_at_the_fermi_level_per_eV_per_atom": 0.28, "mean_states_per_eV_per_atom_in_ranges_from_the_fermi_level": {"−1.5 to 0 eV": 0.5, "−0.3 to 0 eV": 0.26, "0 to 0.3 eV": 0.4, "0 to 1.5 eV": 0.33}, "shares_at_the_fermi_level_percent": {"Ru 4d": 24, "Zn 3d": 2, "the rest": 74}, "states_at_the_fermi_level_per_eV_per_atom_of_its_element": {"Ru 4d": 0.6, "Zn 3d": 0.007}}, "ground_state": {"method": "r²SCAN", "program": "our DFT code", "energy_above_hull_meV_per_atom": 84, "magnetic_order": "none"}, "notes_on_the_results": {"notes": ["Within 1.5 eV of the Fermi level the density of states, per eV and atom and averaged over about 0.1 eV, is highest (0.95) at −1.45 eV. It stays above half of that from −1.88 to −0.88 eV, which reaches beyond those 1.5 eV. Within 1.5 eV of the Fermi level it is lowest (0.25) at −0.05 eV.", "The rest of the states lies in shells that aren't named, such as most elements' outer s, or in no orbital, as between the atoms. At the Fermi level it is so large that the named shells are a poor description. Most metals' empty p shells aren't projected on, so their neighbours' counts and shares take in part of that weight."]}, "run_times": {"this_property": ["Our DFT code, r²SCAN single point with density of states (9 atoms, 384 k-points, 2,475-point k-mesh for the density of states): 46 s on 16 vCPUs (AMD EPYC)."]}}